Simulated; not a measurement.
{"formula": "AgSnO(AsO4)", "space_group": "C2/c", "property": "point defect", "of": {"defect": "Mn on Sn's site"}, "method": {"name": "DD-RSH-CAM supercell at one k-point, with the atoms held where r²SCAN left them after a search in PBEsol, and corrected for its size", "program": "VASP 6.6.1, with our DFT code for the band gap and the permittivities, and pydefect 0.10.1 for the correction", "known_error": "Only four levels of V to Ni in semiconductors were checked, which were 0.5 eV from measured ones on average and up to 1.2."}, "notes": ["Charges from +3 to −1 were calculated, in a supercell of 80 atoms whose images lie 10.4 Å apart. There, at one mean-value k-point, away from Γ, VASP relaxed 29 defect structures with PBEsol, and then, with r²SCAN, the best at each charge that the defect held. A relaxation stops, often at its first step in the second functional, once it is predicted to gain under 4 meV more in the first or 8 meV in the second, and that gain is counted. One that runs out of steps may have up to 50 meV left. The size correction (after Kumagai and Oba) uses a static permittivity of 9.2 to 11.6 by axis.", "Only the nearest neighbours are listed, so longer bonds may be left out.", "In our tests on nine oxides of Zn, Cd or main-group metals, DD-RSH-CAM's gap was always wider than the measured one, by 0.7 eV on average. So this gap may be too wide, and levels may lie nearer one edge or both than is given.", "The remaining notes are on the crystal's structure and ground state.", "r²SCAN puts Cu's and Ag's filled d levels too high, so such a compound's gap is typically 0.8 to 1.5 eV too narrow, and can close."], "caution": "Some of these results are doubtful; see the notes after them.", "structure": {"cell": {"a": 6.998, "b": 9.05, "c": 7.32, "beta": 114.95}, "sites": [["Ag", "4e", 0, 0.3321, 0.25], ["Sn", "4a", 0, 0, 0], ["As", "4e", 0, 0.6819, 0.25], ["O", "4e", 0, 0.0788, 0.25], ["O", "8f", 0.1032, 0.2114, 0.6235], ["O", "8f", 0.1838, 0.4315, 0.9159]], "relaxed_in": "r²SCAN", "starting_structure": "a calculated one from the Alexandria database"}, "values": {"host_band_gap_eV": 3.97, "stable_charges": [0, -1], "further_charges_may_be_stable": true, "transition_levels": [{"charges": "0/-1", "above_valence_band_eV": 0.79, "below_conduction_band_eV": 3.17}]}, "ground_state": {"method": "r²SCAN", "program": "our DFT code", "energy_above_hull_meV_per_atom": 2, "magnetic_order": "none"}, "notes_on_the_results": {"notes": ["VASP then ran DD-RSH-CAM on four of the defect's structures and on the perfect cell, with the atoms held. Those are the states that were stable in r²SCAN or might become so, with any other spin that lay lowest in PBEsol but that neither of the two could hold, and the hybrid hasn't tested any other charge. The valence-band top is the perfect cell's highest level, moved by r²SCAN's step from its k-point to the true top, and the gap of 4.0 eV is DD-RSH-CAM's by our DFT code. These values leave out spin–orbit coupling, which narrows the ground state's gap by 0.05 eV. DD-RSH-CAM's share of exact exchange falls from 100% at short range to 26% at long range, which is the inverse of the crystal's electronic permittivity, and is half way between at 0.3 Å.", "As the Fermi level rises through the gap, the defect's charge goes from 0 to −1. (0/−1) lies 0.79 eV above the valence-band top and 3.17 eV below the conduction-band bottom. No positive state was found to be stable in the gap.", "Counting from the valence-band top, the study from r²SCAN's energies, in HSE06's gap of 2.3 eV, has (0/−1) at 1.38 eV. That puts (0/−1) 0.91 eV below HSE06's conduction-band bottom.", "At a charge of 0, with three unpaired electrons and 88% of the atoms' spin on one Mn, it has 6 O at 1.84 to 1.99 Å, where Sn had 6 O at 1.96 to 2.12 Å. At a charge of −1, with four unpaired electrons and 97% of the atoms' spin on one Mn, it has 6 O at 1.86 to 2.13 Å, where Sn had 6 O at 1.96 to 2.12 Å.", "At a charge of +1 the run of a structure that isn't among the stable ones in r²SCAN didn't finish soundly, and is left out.", "Where Mn has a partly filled d or f shell, its levels are less sure, since its structures and spins come from semilocal functionals, and a hybrid too can misplace such a shell. At a charge of +1 a state with two unpaired electrons lay lowest in PBEsol, but had some of its charge in a band. So the one that was kept, with no unpaired electrons, may be an excited state, and that charge more stable than it seems."]}, "run_times": {"this_property": ["Our DFT code, r²SCAN DFPT permittivity and Born charges with their ground state (16 atoms, 120 k-points, further k-points of its own for the field's response): 76 s on 16 vCPUs (AMD EPYC).", "Our DFT code, RPA@r²SCAN dielectric matrix at one q-point with its ground state (16 atoms, 3 k-points, 877 empty bands, 150 eV screening cutoff): 27 s on 16 vCPUs (Intel Xeon).", "Our DFT code, DD-RSH-CAM single point (16 atoms, 84 k-points): 3.6 min on 16 vCPUs (Intel Xeon).", "Our DFT code, DD-RSH-CAM's screened stand-in single point with band energies (16 atoms, 84 k-points, bands at 2 k-points): 3.0 min on 16 vCPUs (Intel Xeon).", "Our DFT code, r²SCAN single point (16 atoms, 45 k-points): 6 s on 4 vCPUs (AMD EPYC).", "Our DFT code, HSE06 single point with band energies (16 atoms, 84 k-points, bands at 2 k-points): 1.9 min on 16 vCPUs (AMD EPYC).", "Our DFT code, r²SCAN single point with band energies (16 atoms, 100 k-points, bands at 4 k-points): 13 s on 4 vCPUs (AMD EPYC).", "Our DFT code, r²SCAN DFPT Γ-point phonons, permittivity and Born charges with their ground state (16 atoms, 120 k-points, further k-points of its own for the field's response): 1.8 min on 16 vCPUs (AMD EPYC).", "pydefect, finite-size charge corrections, 31 runs: 2 to 3 s each on 4 vCPUs, summing to 75 s.", "Its runs, timed or not, include those on the perfect crystal, and the semilocal search for the defect's structures."]}}